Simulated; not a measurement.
{"formula": "In2GaVO6", "space_group": "R3", "property": "phonon spectrum", "method": {"name": "harmonic phonons by finite displacements in r²SCAN+U", "program": "The DFT code for the forces and phonopy 4.13 for the interpolation, with our own scripts for the force constants and sums", "known_error": "In our tests of r²SCAN on magnetic insulators, mostly with a U, the highest optical frequency at Γ, without any longitudinal shift, was typically 1% from the measured one and at worst 35% (17 crystals), and the entropy, which lacks the spins' part, up to 22% too low (4)."}, "notes": ["The force constants are from frozen waves at 8 distinct wavevectors, on a superlattice that is at least 10 Å across.", "Its magnetic state has less symmetry than its space group, as has any distortion that comes with it, which can split modes, and where it makes two kinds of one named point, the softer is listed.", "The LO–TO splitting is from Born charges and ε∞ found by perturbation theory with PBEsol+U, on the crystal as relaxed in PBEsol+U, with a U of 2.4 eV on V, so the longitudinal modes and the highest frequency are less sure than the rest.", "The sums over the modes are given whether or not the crystal survives to each temperature, and leave out anharmonicity, thermal expansion and the spins' part.", "An instability between the calculated wavevectors could be missed, as could a weak one to a uniform strain.", "The Debye temperature is that of a Debye spectrum with the same mean frequency, and can lie far from the usual one, which rests on the sound waves.", "The dispersion's lines are in the reciprocal axes of the conventional cell, and run from Γ up to the wave that doubles the primitive cell. A point with * is interpolated, which is least sure for the lowest branches, and can make a real mode imaginary. At ζ = 0 the longitudinal modes have their shift for that direction. The moments make some equivalent directions unlike. Each line is only one of those, and its indices don't say which.", "Wavevectors q are in the reciprocal axes of the conventional cell.", "The remaining notes are on the crystal's structure and ground state.", "In our tests on oxides, the gap in r²SCAN with a U missed measured ones by 0.5 eV on average, and was about as often too wide as too narrow.", "r²SCAN+U can choose the wrong magnetic order, or give one to a crystal that really has none."], "values": {"has_imaginary_modes": false, "highest_frequency_cm-1": 662, "optical_frequencies_at_gamma_cm-1": [141, 172, 173, 191, 212, 213, 243, 245, 268, 281, 281, 321, 322, 329, 353, 356, 417, 439, 439, 492, 507, 508, 518, 573, 605, 605, 656], "frequencies_at_zone_boundary_cm-1": {"q = (0, 1/2, 1)": [97, 118, 123, 126, 132, 175, 186, 195, 201, 251, 269, 285, 301, 314, 331, 342, 351, 360, 383, 419, 459, 479, 494, 511, 523, 554, 582, 612, 642, 644], "q = (1/2, 0, 1/2)": [99, 106, 112, 119, 138, 145, 216, 223, 229, 250, 263, 272, 293, 308, 319, 331, 348, 384, 392, 429, 434, 442, 477, 499, 531, 535, 612, 619, 647, 654], "q = (0, 0, 3/2)": [103, 105, 114, 114, 129, 134, 219, 228, 229, 261, 268, 269, 290, 291, 324, 324, 366, 368, 396, 424, 435, 436, 538, 548, 549, 556, 564, 564, 644, 662]}, "dispersion_cm-1": {"(ζ, 0, 0)": {"ζ = 0": [0, 0, 0, 141, 173, 176, 191, 213, 216, 244, 266, 268, 281, 297, 321, 329, 332, 355, 358, 417, 439, 492, 505, 507, 518, 573, 604, 605, 633, 656], "ζ = 3/4*": [87, 96, 120, 133, 141, 152, 191, 215, 229, 256, 270, 279, 290, 308, 316, 338, 350, 360, 393, 430, 440, 473, 485, 519, 527, 551, 594, 596, 645, 656], "ζ = 3/2": [97, 118, 123, 126, 132, 175, 186, 195, 201, 251, 269, 285, 301, 314, 331, 342, 351, 360, 383, 419, 459, 479, 494, 511, 523, 554, 582, 612, 642, 644]}, "(ζ, ζ, 0)": {"ζ = 0": [0, 0, 0, 141, 172, 176, 191, 212, 216, 243, 266, 268, 281, 297, 322, 329, 332, 356, 358, 417, 439, 492, 505, 508, 518, 573, 604, 605, 633, 656], "ζ = 1/3*": [100, 111, 116, 122, 134, 148, 189, 207, 239, 262, 269, 278, 295, 309, 325, 339, 348, 370, 391, 432, 441, 450, 486, 503, 524, 542, 604, 620, 642, 648], "ζ = 1/2": [97, 118, 123, 126, 132, 175, 186, 195, 201, 250, 269, 285, 301, 316, 331, 341, 351, 360, 383, 420, 459, 479, 494, 511, 523, 555, 582, 612, 642, 644]}, "(0, 0, ζ)": {"ζ = 0": [0, 0, 0, 141, 172, 173, 197, 212, 213, 243, 245, 281, 281, 313, 321, 322, 353, 356, 404, 424, 439, 439, 507, 508, 509, 573, 605, 605, 631, 656], "ζ = 3/4*": [60, 62, 103, 136, 143, 156, 195, 213, 227, 252, 257, 288, 289, 292, 322, 324, 345, 384, 398, 426, 433, 443, 516, 518, 522, 566, 589, 597, 638, 660], "ζ = 3/2": [103, 105, 114, 114, 129, 134, 219, 228, 229, 261, 268, 269, 290, 291, 324, 324, 366, 368, 396, 424, 435, 436, 538, 548, 549, 556, 564, 564, 644, 662]}}, "density_of_states": {"bin_width_cm-1": 40, "percent_of_modes": [0, 1, 7, 10, 4, 7, 9, 9, 9, 6, 4, 6, 6, 7, 3, 5, 6]}, "mean_frequency_cm-1": 347, "mean_frequency_by_element_cm-1": {"In": 171, "Ga": 223, "V": 293, "O": 436}, "debye_temperature_of_the_mean_frequency_K": 666, "widest_gap_cm-1": 9, "branch_groups": [{"branches": 6, "range_cm-1": [0, 176], "kinetic_energy_percent": {"In": 71, "Ga": 12, "O": 11}}, {"branches": 22, "range_cm-1": [184, 622], "kinetic_energy_percent": {"O": 70, "V": 12, "Ga": 10}}, {"branches": 2, "range_cm-1": [631, 662], "kinetic_energy_percent": {"O": 93}}], "zero_point_energy_meV_per_atom": 64.6, "vibrational_free_energy_meV_per_atom": {"50 K": 64, "100 K": 63, "200 K": 55, "298 K": 39, "600 K": -46, "1000 K": -214}, "vibrational_entropy_J_per_K_mol_atoms": {"50 K": 0.9, "100 K": 4.1, "200 K": 11.9, "298 K": 18.9, "600 K": 34.0, "1000 K": 46.2}, "isochoric_heat_capacity_J_per_K_mol_atoms": {"50 K": 2.4, "100 K": 7.4, "200 K": 15.3, "298 K": 19.4, "600 K": 23.3, "1000 K": 24.3}, "isochoric_specific_heat_at_298_K_J_per_g_K": 0.434, "mean_on_site_force_constant_N_per_m": {"In": 264, "Ga": 243, "V": 294, "O": 198}, "rms_displacement_along_one_axis_at_298_K_Å": {"In": 0.065, "Ga": 0.064, "V": 0.06, "O": 0.074}, "rms_displacement_along_one_axis_at_0_K_Å": {"In": 0.033, "Ga": 0.036, "V": 0.037, "O": 0.053}, "rms_displacement_by_axis_at_298_K_Å": {"In": {"c": 0.07, "perpendicular to c": 0.062}, "Ga": {"c": 0.067, "perpendicular to c": 0.062}, "V": {"c": 0.063, "perpendicular to c": 0.059}, "O": {"c": 0.079, "perpendicular to c": 0.071}}}, "structure": {"cell": {"a": 5.274, "c": 13.899}, "sites": [["In", "3a", 0, 0, 0], ["In", "3a", 0, 0, 0.4988], ["Ga", "3a", 0, 0, 0.2159], ["V", "3a", 0, 0, 0.7142], ["O", "9b", 0.0523, 0.7046, 0.2823], ["O", "9b", 0.0551, 0.3538, 0.7838]], "relaxed_in": "r²SCAN+U (U = 1 eV on V)", "starting_structure": "a calculated one from the Alexandria database"}, "ground_state": {"method": "r²SCAN+U", "program": "dft", "energy_above_hull_meV_per_atom": 51, "magnetic_order": "antiferromagnetic"}, "notes_on_the_results": {"notes": ["The optical frequencies at Γ are without the shift of the longitudinal modes, which takes none above the highest.", "The zone's boundary is listed only where a wave doubles the cell. The softest mode there has 70% of its kinetic energy on In, 13% on Ga and 13% on O. In moves furthest.", "The forces are those of its calculated antiferromagnetic order at 0 K."]}, "run_times": {"this_property": ["r²SCAN+U single point, 280 runs (spin-polarised): from 24 s (20 atoms, 108 k-points) to 4.0 min (40 atoms, 54 k-points) on 16 vCPUs, summing to 8.2 h.", "PBEsol+U single point, 4 runs (20 atoms, spin-polarised): from 12 s (24 k-points, light settings) to 43 s (48 k-points) on 4 vCPUs (Intel Xeon), summing to 95 s.", "PBEsol+U single point, 2 runs (20 atoms, spin-polarised): 64 s (192 k-points) and 1.7 min (196 k-points) on 16 vCPUs (Intel Xeon).", "PBEsol+U search for the lowest filling of the orbitals, 2 runs (20 atoms, 12 k-points, spin-polarised, light settings): 13 to 38 s each on 4 vCPUs (Intel Xeon).", "PBEsol+U relaxation (20 atoms, 96 k-points, spin-polarised, 6 steps): 34 s on 16 vCPUs (Intel Xeon).", "PBEsol+U single point with band energies, 2 runs (20 atoms, 196 k-points, spin-polarised): 80 s (bands at 29 k-points) and 2.5 min (bands at 285 k-points) on 16 vCPUs (Intel Xeon).", "PBEsol+U DFPT permittivity and Born charges with their ground state (20 atoms, 108 k-points, further k-points of its own for the field's response, spin-polarised): 4.8 min on 16 vCPUs (Intel Xeon).", "phonopy, phonon spectrum and thermal properties from given force constants (10 atoms): 8 s on 4 vCPUs (AMD EPYC).", "phonopy, phonon density of states from given force constants (10 atoms): 5 s on 4 vCPUs (AMD EPYC).", "phonopy, phonon dispersion from given force constants (10 atoms): 2 s on 4 vCPUs (AMD EPYC).", "Together these used 134 vCPU-hours."]}}